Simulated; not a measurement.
{"formula": "BaAgZn", "space_group": "P-6m2", "property": "surface energy and work function", "of": {"face": "(0 0 0 1)", "terminations": ["Ba, with AgZn at 2.28 Å beneath it as cut", "AgZn, with Ba at 2.27 Å beneath it as cut"]}, "method": {"name": "r²SCAN on a slab", "program": "dft", "known_error": "In our r²SCAN tests, work functions were 0.2 eV too low on average and up to 0.7 (37 faces of 16 crystals), and five elements' mean surface energies within 21% of measurement; compounds' are untested."}, "notes": ["The surface stress is rough: in our test on one face of a metal, it went from 0.8 to 1.9 N/m with the mesh and the thickness.", "The cut breaks 15.7 Ba–Ag (3.54 Å) and 15.7 Ba–Zn (3.54 Å) bonds per nm², for the two new faces together.", "The slab's two sides differ, so its energy and stress are their means, and any pair of numbers is in the order of the terminations.", "The slab is bare and stoichiometric. A learned potential (PET-OMat) chose its cut and starting positions, from which r²SCAN relaxed it, with its middle held. A reconstruction may have been missed, and no other thickness was tried."], "caution": "The crystal's structure or ground state is in some doubt; see the notes after the results.", "values": {"mean_surface_energy_J_per_m2": 0.63, "work_function_eV": [2.42, 3.81], "mean_tensile_surface_stress_averaged_over_directions_N_per_m": 0.2, "outer_atoms_move_out_from_slab_middle_A": [{"Ba": -0.18}, {"Ag": -0.12, "Zn": -0.06}]}, "structure": {"cell": {"a": 4.698, "c": 4.549}, "sites": [["Ba", "1a", 0, 0, 0], ["Ag", "1d", "1/3", "2/3", 0.5], ["Zn", "1f", "2/3", "1/3", 0.5]], "relaxed_in": "r²SCAN", "starting_structure": "a calculated one from the Alexandria database", "slab": {"atoms": 12, "thickness_A": 18.2, "surface_cell": {"a": 4.7, "b": 4.7, "gamma": 120.0}}}, "ground_state": {"method": "r²SCAN", "program": "dft", "energy_above_hull_meV_per_atom": 20, "magnetic_order": "none"}, "notes_on_the_results": {"notes": ["Another cut of this face gives 0.7 J/m².", "The remaining notes are on the crystal's structure and ground state.", "Learned potentials relaxed some other structures of this formula and put them higher, and DFT didn't calculate them, so one may still be lower."]}, "run_times": {"this_property": ["The learned potential PET-OMat, first guess at the structure, which DFT may not use (3 atoms): 13 s on 4 vCPUs (AMD EPYC).", "The learned potential PET-OMat, screening and relaxations of candidate slabs, 3 runs (at most 112 atoms): from 30 s (1 face) to 89 s (12 faces) on 16 vCPUs (AMD EPYC), summing to 2.6 min.", "r²SCAN relaxation in a fixed cell (15 atoms, 64 k-points, cell with vacuum, 4 steps): 4 s on one H100 GPU.", "r²SCAN relaxation in a fixed cell (12 atoms, 64 k-points, cell with vacuum, 4 steps): 22 s on 4 vCPUs (Intel Xeon 6975P-C).", "r²SCAN relaxation in a fixed cell, 3 runs (cell with vacuum, 4 steps): from 13 s (12 atoms, 64 k-points) to 31 s (24 atoms, 32 k-points) on 16 vCPUs (AMD EPYC), summing to 73 s.", "r²SCAN single point, 5 runs: from 36 s (3 atoms, 2,160 k-points) to 2.5 min (15 atoms, 144 k-points, cell with vacuum) on 4 vCPUs, summing to 7.5 min.", "r²SCAN single point, 5 runs: from 12 s (6 atoms, 1,260 k-points) to 1.9 min (24 atoms, 84 k-points, cell with vacuum) on 16 vCPUs, summing to 4.5 min.", "Together these used 2.7 vCPU-hours and 4 s of an H100.", "These runs were for 5 cuts of its faces together."]}}